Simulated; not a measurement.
{"formula": "BaCa2LaAu", "space_group": "P4/mmm", "property": "orbital make-up of the electronic states", "method": {"name": "r²SCAN, with Löwdin's projections of the states", "program": "our DFT code", "known_error": "In our tests on 61 crystals, our DFT code and VASP agreed within 0.05 eV on a centre and 1 point on a share nine times in ten, but another choice of orbitals often changes a share by 10 to 60% of itself, and typically moves a centre by 0.1 eV, or by 0.3 for an early metal's d and 0.7 for a metal's p."}, "notes": ["Our DFT code projects the states on free atoms' orbitals, made orthogonal by Löwdin's method, and our own script averages over energy, so counts and shares are approximate.", "A shell's centre is the mean energy of the middle 80% of its filled states, over all its element's atoms, and its marks are the means around their 10% and 90% points. Its count includes its share of the bonds, so a formally empty shell has one too.", "Energies are from the Fermi level, and states are counted down to −12 eV, or −17 for Ba 5p and La 5d. A shell may have gaps between its marks, so its centre is a mean and needn't be a level. Weight in a distant band can pull a mark far out, and the centre too.", "Densities of states are of both spins, and are converged to about 5%, except beside narrow peaks and in dips. Those at the Fermi level are averaged over about 0.1 eV, so beside a steep edge they take in its tail.", "The rest of the states lies in shells that aren't named, such as most elements' outer s, or in no orbital, as between the atoms. Most metals' empty p shells aren't projected on, so their neighbours' counts and shares take in part of that weight.", "The empty d shells of Ba and Ca are projected on for the shares, and not for the counts.", "The d shells of Ba, Ca and La are wide enough to take in part of the neighbours' states, so their weight in the filled states and at the Fermi level can be too high.", "The f shell of La is empty in the free atom, so its count is mixed in from other states, and its weight in the filled states and at the Fermi level depends much on the projection.", "These states are calculated without spin–orbit coupling, which would split Au 5d and Ba 5p."], "values": {"filled_shells": {"Ba 5p": {"electrons_per_atom": 6.0, "centre_eV": -14.62, "lower_mark_eV": -14.7, "upper_mark_eV": -14.6}, "La 5d": {"electrons_per_atom": 2.6, "centre_eV": -1.28, "lower_mark_eV": -4.9, "upper_mark_eV": -0.2}, "La 4f": {"electrons_per_atom": 0.1, "centre_eV": -1.82, "lower_mark_eV": -5.4, "upper_mark_eV": -0.1}, "Au 5d": {"electrons_per_atom": 9.6, "centre_eV": -5.29, "lower_mark_eV": -5.6, "upper_mark_eV": -5.1}}, "states_at_the_fermi_level_per_eV_per_atom": 1.05, "mean_states_per_eV_per_atom_in_ranges_from_the_fermi_level": {"−1.5 to 0 eV": 0.77, "−0.3 to 0 eV": 0.9, "0 to 0.3 eV": 1.02, "0 to 1.5 eV": 2.23}, "shares_at_the_fermi_level_percent": {"La 5d": 27, "Ba 5d": 26, "Ca 3d": 22, "La 4f": 3, "Au 5d": 1, "the rest": 21}, "states_at_the_fermi_level_per_eV_per_atom_of_its_element": {"Ba 5d": 1.35, "Ca 3d": 0.58, "La 5d": 1.42, "La 4f": 0.17, "Au 5d": 0.057}}, "structure": {"cell": {"a": 5.969, "c": 5.836}, "sites": [["Ba", "1a", 0, 0, 0], ["Ca", "2e", 0, 0.5, 0.5], ["La", "1c", 0.5, 0.5, 0], ["Au", "1d", 0.5, 0.5, 0.5]], "relaxed_in": "r²SCAN", "starting_structure": "a calculated one from the Alexandria database"}, "ground_state": {"method": "r²SCAN", "program": "our DFT code", "energy_above_hull_meV_per_atom": 83, "magnetic_order": "none"}, "notes_on_the_results": {"notes": ["Within 1.5 eV of the Fermi level the density of states, per eV and atom and averaged over about 0.1 eV, is highest (8.26) at the upper end of that range. Within 1.5 eV of the Fermi level it is lowest (0.30) at the lower end of that range."]}, "run_times": {"this_property": ["Our DFT code, r²SCAN single point with density of states, 2 runs (5 atoms, 6×6×6 k-mesh, 11×11×11 k-mesh for the density of states): 59 to 60 s each on 4 vCPUs (Intel Xeon).", "Of these, the runs added for the analysis of the shells (methods run: r²SCAN) used 3.9 vCPU-minutes.", "Of these, the runs added for the analysis of the Fermi level (methods run: r²SCAN) used 4.0 vCPU-minutes.", "A calculation may also rest on runs that weren't added for it."]}}